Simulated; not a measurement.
{"formula": "Cu2Ga2Te3S", "space_group": "C2", "property": "Seebeck coefficient against doping and temperature", "of": {"carriers": "holes"}, "method": {"name": "Boltzmann equation at a constant relaxation time, on HSE06's bands with spin–orbit coupling, as our own script fitted them to its levels and r²SCAN's", "program": "The DFT code and BoltzTraP2 26.3.1", "known_error": "In our tests on 16 doped crystals with gaps under 1 eV in r²SCAN, it missed 66 measured coefficients by 20 μV/K in the median, and nine in ten by under 70."}, "notes": ["BoltzTraP2 interpolated the bands from 429 k-points that symmetry leaves distinct, and misses further points near the edges by about 1 meV.", "Each mass is that of one parabolic band with as many holes and the same conductivity or Seebeck coefficient.", "The values without an axis are for grains of all orientations side by side. In so low a symmetry the axes are the conductivity's principal ones, which are found anew at each doping and temperature.", "While one sign of carrier conducts, the coefficient depends on how the relaxation time changes with energy, and not on its length. The second set of values has scattering in proportion to the density of states, which in doped crystals missed measurements by more, nearly always falling short, and sometimes had the wrong sign.", "Doping only moves the Fermi level in the static crystal's bands, which is crude at 10²¹ per cm³. Phonon drag and polarons are left out, and whether the crystal can be so doped or so heated isn't calculated.", "The remaining notes are on the crystal's structure and ground state.", "r²SCAN+rVV10 puts Cu's and Ag's filled d levels too high, so such a compound's gap is typically 0.6 to 1.1 eV too narrow, and can close."], "values": {"net_doping_per_cm3": [1e+18, 1e+19, 1e+20, 1e+21], "seebeck_coefficient_microvolt_per_K": {"300 K": [445, 257, 107, 37], "600 K": [562, 367, 189, 76], "900 K": [634, 438, 250, 110]}, "seebeck_coefficient_with_scattering_by_density_of_states_microvolt_per_K": {"300 K": [347, 171, 56, 8], "600 K": [471, 278, 115, 19], "900 K": [540, 345, 164, 36]}, "seebeck_coefficient_by_axis_microvolt_per_K": {"best conducting": {"300 K": [426, 241, 105, 37], "600 K": [552, 357, 186, 76], "900 K": [629, 432, 250, 111]}, "second": {"300 K": [451, 260, 105, 40], "600 K": [562, 366, 194, 79], "900 K": [640, 442, 249, 113]}, "third": {"300 K": [465, 275, 113, 35], "600 K": [575, 379, 188, 72], "900 K": [635, 438, 251, 106]}}, "conductivity_over_relaxation_time_1e18_per_ohm_m_s": {"300 K": [0.054, 0.53, 4.8, 39], "600 K": [0.048, 0.48, 4.6, 38], "900 K": [0.044, 0.44, 4.3, 36]}, "conductivity_over_relaxation_time_by_axis_1e18_per_ohm_m_s": {"best conducting": {"300 K": [0.066, 0.62, 5.1, 41], "600 K": [0.052, 0.52, 4.8, 40], "900 K": [0.046, 0.46, 4.4, 38]}, "second": {"300 K": [0.052, 0.52, 4.7, 38], "600 K": [0.047, 0.47, 4.5, 37], "900 K": [0.043, 0.43, 4.2, 36]}, "third": {"300 K": [0.045, 0.45, 4.6, 38], "600 K": [0.045, 0.45, 4.4, 36], "900 K": [0.043, 0.43, 4.1, 34]}}, "undoped_seebeck_coefficient_microvolt_per_K": {"900 K": -347}, "undoped_seebeck_coefficient_with_scattering_by_density_of_states_microvolt_per_K": {"900 K": -675}, "undoped_seebeck_coefficient_by_axis_microvolt_per_K": {"best conducting": {"900 K": -434}, "second": {"900 K": -362}, "third": {"900 K": -209}}, "undoped_conductivity_over_relaxation_time_1e18_per_ohm_m_s": {"900 K": 0.0011}, "undoped_conductivity_over_relaxation_time_by_axis_1e18_per_ohm_m_s": {"best conducting": {"900 K": 0.0012}, "second": {"900 K": 0.0011}, "third": {"900 K": 0.00089}}, "undoped_carriers_of_each_sign_per_cm3": {"900 K": 7300000000000000.0}, "fermi_level_below_the_valence_band_top_eV": {"300 K": [-0.06, 0.01, 0.11, 0.35], "600 K": [-0.19, -0.07, 0.07, 0.34], "900 K": [-0.35, -0.17, 0.02, 0.32]}, "conductivity_mass_in_electron_masses": {"300 K": [0.52, 0.53, 0.58, 0.72], "600 K": [0.58, 0.59, 0.62, 0.74], "900 K": [0.64, 0.64, 0.66, 0.78]}, "seebeck_mass_in_electron_masses": {"300 K": [0.68, 0.72, 0.84, 1.3], "600 K": [0.85, 0.86, 0.94, 1.3], "900 K": [1.0, 1.0, 1.1, 1.4]}, "highest_power_factor_over_relaxation_time_1e10_W_per_m_K2_s": {"300 K": 5.8, "600 K": 22, "900 K": 44}, "doping_at_that_power_factor_per_cm3": {"300 K": 4e+20, "600 K": 1e+21, "900 K": 1e+21}, "seebeck_coefficient_at_that_power_factor_microvolt_per_K": {"300 K": 60, "600 K": 76, "900 K": 110}, "with_a_coefficient_of_at_least_100_microvolt_per_K": {"highest_power_factor_over_relaxation_time_1e10_W_per_m_K2_s": {"300 K": 5.6, "600 K": 21}, "doping_at_that_power_factor_per_cm3": {"300 K": 1e+20, "600 K": 5e+20}, "seebeck_coefficient_at_that_power_factor_microvolt_per_K": {"300 K": 100, "600 K": 101}}, "gap_of_these_bands_eV": 1.36}, "structure": {"cell": {"a": 12.885, "b": 5.837, "c": 5.816, "beta": 116.17}, "sites": [["Cu", "4c", 0.113, 0, 0.8357], ["Ga", "4c", 0.1194, 0.4545, 0.3866], ["Te", "2a", 0, 0.7312, 0], ["Te", "4c", 0.2495, 0.7221, 0.7656], ["S", "2b", 0, 0.2252, 0.5]], "relaxed_in": "r²SCAN+rVV10", "starting_structure": "a calculated one, made by putting other elements into a structure from the Materials Project or the Crystallography Open Database and relaxing it with the learned potential PET-OMat"}, "ground_state": {"method": "r²SCAN+rVV10", "program": "dft", "energy_above_hull_meV_per_atom": 29, "magnetic_order": "none"}, "notes_on_the_results": {"notes": ["The bands are r²SCAN's, corrected by a fit to HSE06's own levels at 41 k-points. Near the edges the fit misses a point that is left out of it by about 4 meV, on average.", "The bands have a gap of 1.36 eV, against a gap of 0.74 eV in r²SCAN with spin–orbit coupling.", "Within 0.3 eV of their top, the valence bands have maxima at Γ (one valley).", "The undoped values hang on the gap, and the coefficient above all on the assumption that electrons and holes have the same relaxation time. At 900 K they hold only for a perfect crystal, since a real one's defects can outnumber so few carriers. At 300 and 600 K the gap is too wide for the sums to give them.", "The highest power factor is sought among the dopings of 10¹⁷ to 10²¹ per cm³ that give the coefficient the carriers' own sign, and leave the Fermi level within 0.5 eV of the gap. At 600 and 900 K it is still rising at one of those limits. At 300 and 600 K its coefficient is under 100 μV/K in size, so the carriers' own conduction of heat would leave a poor thermoelectric."]}, "run_times": {"this_property": ["r²SCAN single point, 2 runs (8 atoms): 10 s (48 k-points) and 20 s (200 k-points) on 4 vCPUs (AMD EPYC).", "r²SCAN single point with band energies (8 atoms, 135 k-points, bands at 179 k-points): 17 s on 16 vCPUs (AMD EPYC).", "r²SCAN single point with band energies (8 atoms, 135 k-points, bands at 5 k-points): 18 s on 4 vCPUs (AMD EPYC).", "r²SCAN+SOC single point with band energies, 9 runs (8 atoms, 96 k-points): from 19 s (bands at 7 k-points) to 47 s (bands at 96 k-points) on 16 vCPUs (AMD EPYC), summing to 5.1 min.", "Gaussian-process model of a hybrid's correction to the bands, 3 runs: 2 s each on 4 vCPUs (AMD EPYC), summing to 6 s.", "HSE06+SOC single point with band energies, 2 runs (8 atoms, 16 k-points, light settings): 3.4 min (bands at 19 k-points) and 3.8 min (bands at 15 k-points) on 16 vCPUs (AMD EPYC).", "BoltzTraP2, band interpolation and Boltzmann transport (8 atoms, 14 bands, 429 irreducible k-points): 24 s on 4 vCPUs (AMD EPYC).", "BoltzTraP2, band interpolation and search for valleys (8 atoms, 14 bands, 429 irreducible k-points): 18 s on 4 vCPUs (AMD EPYC).", "Together these used 3.4 vCPU-hours."]}}